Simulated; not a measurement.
{"formula": "YPt3", "space_group": "Pm-3m", "property": "electron–phonon coupling and superconductivity", "method": {"name": "Harmonic phonons and their coupling to the electrons by linear response in r²SCAN, without spin–orbit coupling, and then the isotropic Eliashberg equations, with an assumed μ* of 0.13, the conventional value (arXiv:cond-mat/9604124), which we take at the phonons' root mean square energy", "program": "dft", "known_error": "In our tests on 39 superconductors it gave 0.3 to 5.5 times the measured transition temperature, and typically 1.3 times, on 20 its λ was typically 1.5 times the value inferred from experiment, and a few metals that hardly superconduct, or don't, got transitions of up to 12 K."}, "notes": ["The mesh of phonons stands for a supercell 12 Å wide. The electrons' smearing of 0.4 eV, with which the phonons were calculated, can hide a weak charge-density wave. For the sums over the Fermi surface, the phonons and their coupling were interpolated onto a much denser mesh.", "Spin–orbit coupling is left out, which may matter with Pt.", "A transition temperature of zero means that none was found down to 0.1 K."], "caution": "Some of these results are doubtful; see the notes after them.", "structure": {"cell": {"a": 4.096}, "sites": [["Y", "1a", 0, 0, 0], ["Pt", "3c", 0, 0.5, 0.5]], "relaxed_in": "r²SCAN", "starting_structure": "a measured one from the Crystallography Open Database"}, "values": {"electron_phonon_coupling_lambda": 0.28, "lambda_by_the_element_that_moves": {"Y": 0.03, "Pt": 0.25}, "three_lowest_branches_share_of_lambda_percent": 45, "most_strongly_coupled_share_of_the_zone_that_gives_half_of_lambda_percent": 42, "superconducting_temperature_K": 0.0, "superconducting_temperature_at_other_mu_star_K": {"0.10": 0, "0.16": 0}, "superconducting_temperature_anisotropic_K": 0.0, "sommerfeld_coefficient_with_phonon_enhancement_mJ_per_K2_per_mol_of_formula_units": 8.7, "states_of_both_spins_at_fermi_level_per_eV_per_atom": 0.72, "plasma_energy_eV": 5.0, "root_mean_square_fermi_speed_1e6_m_per_s": 0.48, "coupling_weighted_logarithmic_mean_phonon_energy_meV": 11, "coupling_weighted_root_mean_square_phonon_energy_meV": 13, "lambda_times_mean_square_phonon_energy_meV2": 46, "phonon_energy_below_which_half_of_lambda_lies_meV": 12, "highest_phonon_energy_meV": 25}, "ground_state": {"method": "r²SCAN", "program": "dft", "energy_above_hull_meV_per_atom": 0, "magnetic_order": "none"}, "notes_on_the_results": {"notes": ["With an eighth of the points on the mesh for the Fermi surface, λ comes out 3% lower. The full mesh's density of states is within 3% of the converged one. The phonons' own mesh wasn't refined. The phonons were calculated directly at none of the wavevectors that would double the primitive cell, so an instability there could be missed."]}, "run_times": {"this_property": ["r²SCAN single point (4 atoms, 128 k-points): 3 s on 4 vCPUs (Intel Xeon 6975P-C).", "r²SCAN relaxation, 2 runs (4 atoms): 3 s (9×9×9 k-mesh, 2 steps) and 8 s (3,456 k-points, 4 steps) on 4 vCPUs.", "r²SCAN DFPT electron–phonon coupling with its ground state, Boltzmann resistivity and Eliashberg equations (4 atoms, 9×9×9 k-mesh, 3×3×3 q-mesh, 24×24×24 fine k- and q-mesh): 13 min on 16 vCPUs (AMD EPYC).", "Together these used 3.5 vCPU-hours."]}}